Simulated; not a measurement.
{"formula": "Li4CrTaO6", "space_group": "C2", "property": "altermagnetism and spin splitting", "method": {"name": "r²SCAN+U (U = 1 eV on Cr)", "program": "dft", "known_error": "Its classing of a given order agreed with a second analysis for all 137 antiferromagnets in our tests, so it is as sure as the calculated order and structure."}, "notes": ["These values belong to the calculated collinear order, which may well not be the real one, and another order would have others.", "The values leave out spin–orbit coupling.", "The remaining notes are on the crystal's structure and ground state.", "In our tests on oxides, the gap in r²SCAN with a U missed measured ones by 0.5 eV on average, and was about as often too wide as too narrow.", "r²SCAN+U can choose the wrong magnetic order, or give one to a crystal that really has none."], "caution": "The crystal's structure or ground state is in some doubt; see the notes after the results.", "values": {"is_altermagnet": false, "largest_spin_moment_within_a_sphere_μB": 2.42}, "structure": {"cell": {"a": 5.108, "b": 8.842, "c": 5.108, "beta": 109.46}, "sites": [["Li", "2a", 0, 0, 0], ["Li", "2a", 0, 0.3168, 0], ["Li", "2a", 0, 0.6754, 0], ["Li", "2b", 0, 0.1611, 0.5], ["Cr", "2b", 0, 0.8292, 0.5], ["Ta", "2b", 0, 0.4951, 0.5], ["O", "4c", 0.2249, 0.6612, 0.7339], ["O", "4c", 0.2465, 0.4861, 0.2709], ["O", "4c", 0.2481, 0.8386, 0.2691]], "relaxed_in": "r²SCAN+U (U = 1 eV on Cr)", "starting_structure": "a calculated one from the Open Quantum Materials Database"}, "ground_state": {"method": "r²SCAN+U", "program": "dft", "energy_above_hull_meV_per_atom": 11, "magnetic_order": "antiferromagnetic", "kind_of_order_is_decided_in_this_method": false}, "notes_on_the_results": {"notes": ["In the calculated order, spins are opposed in 1/4 of the Cr–Cr pairs at 5.11 Å and in all at 5.90 Å. The real crystal's pattern can be another.", "It isn't an altermagnet, since a translation takes one spin's atoms to the other's, which makes the two spins' bands the same at every k-point. None of the orders that were searched is one.", "The remaining notes are on the crystal's structure and ground state.", "The magnetic order is undecided, since the lowest states are too close to rank with confidence.", "The gap depends on the order: in r²SCAN+U and on the same k-points, another state, with a net moment of 3.0 μB per formula unit, has a gap that is 0.24 eV narrower."]}}